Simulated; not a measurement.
{"formula": "In4(P2S6)3", "space_group": "P2_1/c", "property": "electric field gradients and quadrupole couplings", "method": {"name": "r²SCAN+rVV10", "program": "dft", "known_error": "In our tests on 74 crystals, 83 quadrupole couplings of various elements lay typically 10% from the measured ones, and within 25% four times in five, though small ones can be far off."}, "notes": ["The gradients are for atoms at rest. Vzz is the tensor's principal value of largest size. A coupling is the size of eQVzz/h, for the isotope's tabulated quadrupole moment Q (Stone, IAEA, INDC(NDS)-0833, 2021). A site's number counts its element's sites in the structure's order.", "Spin–orbit coupling is left out, which can move the gradients at and beside In. In our tests it moved some heavy elements' by next to nothing, and Bi's in Bi₂Se₃ by over half.", "The remaining notes are on the crystal's structure and ground state.", "The gap in r²SCAN+rVV10 is typically 20 to 30% too narrow, by our tests."], "caution": "Some of these results are doubtful; see the notes after them.", "values": {"sites": {"In1": {"Vzz_1e21_V_per_m2": -3.22, "asymmetry": 0.56, "Vzz_axis": "at 66° to its shortest bond (to S)", "isotope": "115In", "quadrupole_coupling_size_MHz": 60.2, "highest_NQR_line_MHz": 9.76}, "In2": {"Vzz_1e21_V_per_m2": -4.01, "asymmetry": 0.49, "Vzz_axis": "at 35° to its shortest bond (to S)", "isotope": "115In", "quadrupole_coupling_size_MHz": 74.9, "highest_NQR_line_MHz": 12.2}, "P1": {"Vzz_1e21_V_per_m2": 1.59, "asymmetry": 0.28}, "P2": {"Vzz_1e21_V_per_m2": 2.23, "asymmetry": 0.12}, "P3": {"Vzz_1e21_V_per_m2": 1.73, "asymmetry": 0.3}, "S1": {"Vzz_1e21_V_per_m2": 14.7, "asymmetry": 0.13, "isotope": "33S", "quadrupole_coupling_size_MHz": 24.7, "highest_NQR_line_MHz": 12.4}, "S2": {"Vzz_1e21_V_per_m2": 17.4, "asymmetry": 0.78, "isotope": "33S", "quadrupole_coupling_size_MHz": 29.2, "highest_NQR_line_MHz": 16.0}, "S3": {"Vzz_1e21_V_per_m2": 15.4, "asymmetry": 0.03, "isotope": "33S", "quadrupole_coupling_size_MHz": 25.9, "highest_NQR_line_MHz": 13.0}, "S4": {"Vzz_1e21_V_per_m2": 17.6, "asymmetry": 0.83, "isotope": "33S", "quadrupole_coupling_size_MHz": 29.6, "highest_NQR_line_MHz": 16.4}, "S5": {"Vzz_1e21_V_per_m2": 15.4, "asymmetry": 0.22, "isotope": "33S", "quadrupole_coupling_size_MHz": 25.8, "highest_NQR_line_MHz": 13.0}, "S6": {"Vzz_1e21_V_per_m2": 17.2, "asymmetry": 0.82, "isotope": "33S", "quadrupole_coupling_size_MHz": 28.9, "highest_NQR_line_MHz": 16.0}, "S7": {"Vzz_1e21_V_per_m2": 17.6, "asymmetry": 0.7, "isotope": "33S", "quadrupole_coupling_size_MHz": 29.6, "highest_NQR_line_MHz": 15.9}, "S8": {"Vzz_1e21_V_per_m2": 17.7, "asymmetry": 0.82, "isotope": "33S", "quadrupole_coupling_size_MHz": 29.7, "highest_NQR_line_MHz": 16.4}, "S9": {"Vzz_1e21_V_per_m2": 17.0, "asymmetry": 0.97, "isotope": "33S", "quadrupole_coupling_size_MHz": 28.5, "highest_NQR_line_MHz": 16.3}}}, "structure": {"cell": {"a": 6.854, "b": 10.537, "c": 18.248, "beta": 107.34}, "sites": [["In", "4e", 0.0004, 0.1497, 0.3242], ["In", "4e", 0.002, 0.179, 0.0107], ["P", "4e", 0.1691, 0.0085, 0.8533], ["P", "4e", 0.1711, 0.5129, 0.6861], ["P", "4e", 0.1704, 0.0035, 0.516], ["S", "4e", 0.2463, 0.5057, 0.584], ["S", "4e", 0.2469, 0.5107, 0.9184], ["S", "4e", 0.2465, 0.1739, 0.9158], ["S", "4e", 0.2538, 0.0183, 0.7571], ["S", "4e", 0.2517, 0.6579, 0.0818], ["S", "4e", 0.2587, 0.6523, 0.4136], ["S", "4e", 0.2581, 0.6734, 0.7459], ["S", "4e", 0.2601, 0.1487, 0.2448], ["S", "4e", 0.2606, 0.1554, 0.5851]], "relaxed_in": "r²SCAN+rVV10", "starting_structure": "a measured one from the Crystallography Open Database"}, "ground_state": {"method": "r²SCAN+rVV10", "program": "dft", "energy_above_hull_meV_per_atom": 0, "magnetic_order": "none"}, "notes_on_the_results": {"notes": ["By Löwdin's projections, In1's p orbital along the axis of Vzz holds 0.54 electrons, and the two across it 0.51 each on average; In2's p orbital along the axis of Vzz holds 0.54 electrons, and the two across it 0.51 each on average. These counts move charge from anions to cations, so they compare only between sites with like neighbours, and to about 0.03 electron. In our tests an imbalance of under 0.2 electron followed the gradient poorly.", "Where the asymmetry is near 1, Vzz's sign and axis say little."]}, "run_times": {"this_property": ["r²SCAN+rVV10 single point with electric field gradients (56 atoms, 36 k-points): 42 s on 16 vCPUs (AMD EPYC).", "r²SCAN+rVV10 single point (56 atoms, 36 k-points): 46 s on 16 vCPUs (AMD EPYC).", "Together these used 23 vCPU-minutes."]}}